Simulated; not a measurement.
{"formula": "NbFeNiIr", "space_group": "Pmmm", "property": "magnetic moments under pressure", "method": {"name": "r²SCAN, from cells of slightly less and more volume with the shape and atoms relaxed, at 0 K", "program": "dft", "known_error": "In our tests of r²SCAN on three strongly magnetic metals, the net moment's fall with pressure was within 12% of the measured one in two of them, but three times too small in YFe₂, and in 29 crystals whose d ln m/d ln V was 1 or more, another meta-GGA found no magnetic order in half, and typically differed by a factor of two in the rest."}, "notes": ["The values leave out spin–orbit coupling.", "The remaining notes are on the crystal's structure and ground state.", "r²SCAN puts the magnetic metals Cr, Fe and Co too low in energy beside many of their compounds, so one that has been made can seem unstable, most of all where that element is among its competing phases.", "r²SCAN can give a metal moments that are too large, or that the real one lacks, and can choose the wrong order."], "values": {"log_moment_slope_with_log_volume": 1.65, "hydrostatic_bulk_modulus_GPa": 229}, "structure": {"cell": {"a": 3.748, "b": 3.783, "c": 3.779}, "sites": [["Nb", "1a", 0, 0, 0], ["Fe", "1f", 0.5, 0.5, 0], ["Ni", "1d", 0.5, 0, 0.5], ["Ir", "1g", 0, 0.5, 0.5]], "relaxed_in": "r²SCAN", "starting_structure": "a calculated one from the Alexandria database"}, "ground_state": {"method": "r²SCAN", "program": "dft", "energy_above_hull_meV_per_atom": 54, "magnetic_order": "ferromagnetic"}, "notes_on_the_results": {"notes": ["With 2% less and more volume (steps of 0.02 in ln V), and the shape and atoms relaxed, in the same magnetic order, the pressure changes by +4.79 and −4.38 GPa, which is a bulk modulus of 229 GPa. Each 1% of volume changes a by 0.45%, b by 0.29% and c by 0.25%.", "The integral of the spin density's size, which is 0.89 μB per atom, changes by −3.34% when squeezed and by +3.26% when stretched, so d ln m/d ln V is 1.65. The net moment changes by −0.029 and +0.025 μB per formula unit."]}, "run_times": {"this_property": ["r²SCAN relaxation in a fixed cell, 6 runs (4 atoms, 3,920 k-points, spin-polarised, 1 step): 12 to 22 s each on 16 vCPUs, summing to 96 s."]}}